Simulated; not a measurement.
{"formula": "Cs2MoCl6", "space_group": "Fm-3m", "property": "lattice thermal conductivity", "of": {"temperature_K": 600}, "method": {"name": "the phonons' Boltzmann equation with three-phonon, four-phonon and isotope scattering but none by spins, and wave-like tunnelling between branches, on forces from r²SCAN+U+rVV10", "program": "The DFT code, phono3py 4.13 and FourPhonon 1.3, with our own scripts for the force constants", "known_error": "Our test against measurement left out runs that failed such a check."}, "notes": ["Wavevectors q are in the reciprocal axes of the conventional cell.", "The remaining notes are on the crystal's structure and ground state.", "r²SCAN+U+rVV10 can choose the wrong magnetic order, or give one to a crystal that really has none."], "caution": "Some of these results are doubtful; see the notes after them.", "values": {"conductivity_W_per_m_K": null}, "structure": {"cell": {"a": 10.196}, "sites": [["Cs", "8c", 0.25, 0.25, 0.25], ["Mo", "4a", 0, 0, 0], ["Cl", "24e", 0.2356, 0, 0]], "relaxed_in": "r²SCAN+U+rVV10 (U = 2.7 eV on Mo)", "starting_structure": "a measured one from the Crystallography Open Database"}, "ground_state": {"method": "r²SCAN+U+rVV10", "program": "dft", "energy_above_hull_meV_per_atom": 0, "magnetic_order": "ferromagnetic", "kind_of_order_is_decided_in_this_method": false}, "notes_on_the_results": {"notes": ["Those differ slightly, which adds to the error of any difference between the runs, and can by itself fail a check.", "The conductivity isn't settled, since the fitted force constants miss the cubic forces by 31.5%, where the limit is 25%. That is a failure of the fit, which in a magnet or a metal can come of the electrons changing their state as the atoms move.", "In displacements as large as thermal motion's at 600 K the cubic forces are 34.7% of the harmonic ones, and we trust force constants of the lattice at rest only up to 30%. Its phonons' widths are on average 11.9% of their frequencies, where we trust this perturbation theory only up to 8%. Without four-phonon scattering, whose calculated rates are unsure once they are so high, the mean width would be 7.2%. The solution itself came to 0.42 W/(m K), as a mean over directions. That and the figures below may be far off, and count as no values. In our tests, crystals that were too anharmonic mostly came out at 0.4 to 0.9 times their measured conductivities, but CuI at 4 times. The force constants were fitted to the forces in 56 randomly displaced supercells, with Born charges found by perturbation theory with PBEsol+U, on the crystal as relaxed in that, with a U of 4.38 eV on Mo.", "The forces are those of the ferromagnetic state that was calculated, at 0 K. Its spins or orbitals then have less symmetry than the crystal, so the fit averages the force constants over their domains, and misses the harmonic forces by 9.0%. Heat that the spins carry is left out, and so is their scattering of phonons. That scattering would lower the lattice's part, above all where the spins are disordered. In our test at 300 K, MnF₂, MnO and MnTe, and NiO and Fe₂O₃ with a U, came out at 0.7 to 1.4 times their measured conductivities, but Cr₂O₃ at 3.4 times.", "The heat capacity is 1.39 MJ/(m³ K). In displacements as large as classical thermal motion's, the cubic forces are 35% of the harmonic ones. The strongest bonds set that figure, which says little of a loosely held atom. Over all the modes, most of which carry little heat, the phonons' widths are on average 11.9% of their frequencies, and would be 7.2% without four-phonon scattering. Four-phonon collisions make 22% of the scattering of those that carry the heat.", "Half of the heat is carried by phonons below 28 cm⁻¹, and nine tenths below 81, in a spectrum that reaches 345 and whose widest gap runs from 254 to 301. Half is carried by free paths of over 4.2 nm, in modes that hold 1.8% of the heat capacity. Half is carried by phonons that are faster than 1.6 km/s, and half by those that live longer than 2.4 ps. These medians follow whichever modes still carry the heat, so more scattering can raise them.", "By frequency, in steps of 25 cm⁻¹ from zero, the shares of the heat are 39, 43, 8, 2, 0, 0, 1, 0, 2 and 3%, with 3% above 250. By branch, counted from the lowest at each wavevector, the first 6 carry 29, 23, 29, 1, 2 and 3%, and the other 21 together 12%.", "These are the 8 modes with the largest shares of the heat on this mesh of 1,331 wavevectors, each with its number of equivalent wavevectors, its frequency, speed and lifetime, and their joint share: branch 3 at q = (1/11, 1/11, 1/11), ×8, 15 cm⁻¹, 2.9 km/s, 11 ps, 5.6%; branch 3 at q = (2/11, 0, 0), ×6, 13 cm⁻¹, 2.3 km/s, 17 ps, 3.8%; branch 3 at q = (3/11, 1/11, 1/11), ×24, 26 cm⁻¹, 2.7 km/s, 3.7 ps, 3.5%; branch 1 at q = (3/11, 1/11, 1/11), ×24, 12 cm⁻¹, 1.8 km/s, 6.5 ps, 2.6%; branch 3 at q = (2/11, 2/11, 0), ×12, 23 cm⁻¹, 2.6 km/s, 4.2 ps, 2.1%; branch 1 at q = (4/11, 2/11, 0), ×24, 15 cm⁻¹, 2.0 km/s, 4.1 ps, 1.9%; branch 1 at q = (5/11, 3/11, 1/11), ×48, 19 cm⁻¹, 1.7 km/s, 2.8 ps, 1.9%; branch 2 at q = (3/11, 1/11, 1/11), ×24, 16 cm⁻¹, 1.6 km/s, 5.3 ps, 1.8%. The modes nearest Γ also stand for the longer waves that the mesh misses, so their shares, and those of the lowest frequencies, depend on the mesh. The four-phonon rates are sampled at random, so the lifetime and share of a mode that is scattered mostly that way can be far off.", "It would be 24% higher without four-phonon scattering, the same with one isotope of each element, and 1% lower by relaxation times, which treat every collision as resisting the flow. Tunnelling between modes gives 35% of it, or 0.15 W/(m K), which is left out of the shares of the heat above. Our own correction for the longest sound waves, which phono3py's mesh samples poorly, gives 5% of the conductivity. In grains of 100 nm, whose walls scatter every phonon, it is 0.40 W/(m K), or 95% as much. That includes 0.15 W/(m K) of tunnelling, which was calculated again with the walls' scattering added to the modes' widths. Of the heat in those grains, tunnelling aside, half is carried below 29 cm⁻¹ and nine tenths below 86, and the lowest three branches carry 80%. Tunnelling isn't calculated again for the mean values without four-phonon scattering and with one isotope of each element, but is held at 0.15 W/(m K).", "By the fitted force constants, the lowest optical mode at Γ is 56 cm⁻¹, with 98% of its kinetic energy on Cs; and the lowest mode of the waves that double the cell, at L, is 31 cm⁻¹, moving the atoms mostly across the wavevector, with 47% of its kinetic energy on Cs, 34% on Cl and 19% on Mo. Under 40 cm⁻¹ the fit can be off by tens of cm⁻¹, and can hide a weak instability. A mode can be low because its atoms are heavy, so these shares needn't show which atom is held most loosely.", "At 600 K its phonons are strongly damped. Heat then also shifts their frequencies, which is left out, and can change the value by a third or more.", "A separate calculation of its harmonic spectrum, by frozen waves, found no imaginary mode at its own wavevectors.", "The remaining notes are on the crystal's structure and ground state.", "The magnetic order is undecided, since the lowest states are too close to rank with confidence. The spins lie 7.2 Å or more apart and hardly couple, so they would be paramagnetic at all but the lowest temperatures.", "The gap depends on the order: in r²SCAN+U+rVV10 and on the same k-points, another state, with opposed spins and no net moment, has a gap that is 0.14 eV wider.", "The gap in r²SCAN+U+rVV10 may be too narrow, but a U on Mo or W can also open a gap in a crystal that is really a metal."]}, "run_times": {"this_property": ["Drawing of randomly displaced supercells: 1 s on 4 vCPUs (Intel Xeon).", "r²SCAN+U+rVV10 single point, 59 runs (spin-polarised): from 37 s (27 atoms, 12 k-points) to 3.6 min (45 atoms, 2×2×2 k-mesh) on 16 vCPUs (AMD EPYC), summing to 1.8 h.", "r²SCAN+U+rVV10 single point (45 atoms, 6 k-points, spin-polarised): 42 min on 16 vCPUs (AMD EPYC).", "PBEsol+U single point, 4 runs (9 atoms, spin-polarised): from 6 s (3×3×3 k-mesh, light settings) to 11 s (50 k-points) on 4 vCPUs (AMD EPYC), summing to 32 s.", "PBEsol+U search for the lowest filling of the orbitals, 2 runs (9 atoms, 2×2×2 k-mesh, spin-polarised, light settings): 4 to 39 s each on 4 vCPUs (AMD EPYC).", "PBEsol+U relaxation (9 atoms, 50 k-points, spin-polarised, 6 steps): 16 s on 4 vCPUs (AMD EPYC).", "PBEsol+U relaxation (9 atoms, 5×5×5 k-mesh, spin-polarised, 2 steps): 9 s on 16 vCPUs (AMD EPYC).", "PBEsol+U single point with band energies, 2 runs (9 atoms, 5×5×5 k-mesh, spin-polarised): 16 s (bands at 19 k-points) and 18 s (bands at 33 k-points) on 4 vCPUs (AMD EPYC).", "PBEsol+U DFPT permittivity and Born charges with their ground state (9 atoms, 108 k-points, further k-points of its own for the field's response, spin-polarised): 42 s on 16 vCPUs (AMD EPYC).", "phono3py and FourPhonon, phonon Boltzmann transport with three-phonon scattering and randomly sampled four-phonon processes, after a fit of force constants to given forces (9 atoms, 1,331 three-phonon q-points): 63 s on 16 vCPUs (Intel Xeon).", "Together these used 40 vCPU-hours."]}}